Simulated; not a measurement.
{"formula": "KYbW2O8", "space_group": "C2/c", "property": "magnetic ground state among collinear orders", "method": {"name": "r²SCAN", "program": "dft", "known_error": "On compounds of Ce, Yb and the actinides in our tests, it told rightly whether a magnet has a net moment or is an antiferromagnet in 29 of 41, and gave moments to 30 of 43 that have no magnetic order."}, "notes": ["The moments are spins alone, and a site's is that within a sphere whose radius is about 0.4 of its atom's shortest bond.", "The values with spin–orbit coupling rest on a further run, with no atom moved and the spins started along c. All the others leave it out.", "r²SCAN binds trivalent Yb too weakly, by about 0.6 eV for each Yb atom beyond its usual error, and divalent YbCl₂ by 0.4, in our tests against measurement. It also puts Yb's filled 4f levels too high, which narrows the gap of a compound of divalent Yb or closes it.", "Beside the open 4f shell of trivalent Ce, Eu or Yb, the gap in r²SCAN usually opens at the 4f levels, and was 4 to 8 times too narrow in our tests on five oxides.", "With spin–orbit coupling a gap in r²SCAN is usually too narrow, so it needn't be nearer the real one than the gap without."], "caution": "Some of these results are doubtful; see the notes after them.", "structure": {"cell": {"a": 10.635, "b": 10.266, "c": 7.493, "beta": 130.8}, "sites": [["K", "4e", 0, 0.2011, 0.25], ["Yb", "4e", 0, 0.7729, 0.25], ["W", "8f", 0.1978, 0.4998, 0.2348], ["O", "8f", 0.0221, 0.3907, 0.9672], ["O", "8f", 0.1255, 0.0837, 0.689], ["O", "8f", 0.1917, 0.4243, 0.4439], ["O", "8f", 0.221, 0.1578, 0.123]], "relaxed_in": "r²SCAN", "starting_structure": "a measured one from the Crystallography Open Database"}, "values": {"magnetic_order": "ferromagnetic", "kind_of_order_is_decided_in_this_method": false, "net_moment_μB_per_formula_unit": 1.0, "magnetisation_T": 0.075, "site_moments_μB": {"Yb": 0.96}, "with_spin_orbit": {"sizes_of_spin_moments_μB": {"Yb": 0.88}, "net_spin_moment_μB_per_formula_unit": 0.91}, "without_it_on_the_same_k_points": {"sizes_of_spin_moments_μB": {"Yb": 0.96}, "net_spin_moment_μB_per_formula_unit": 1.0}, "list_of_orders": [{"order": "spins opposed in all of the Yb–Yb pairs at 4.06 Å and none at 5.98 Å", "energy_meV_per_magnetic_atom": -10.5}, {"order": "spins opposed in all of the Yb–Yb pairs at 4.06 Å and half at 5.98 Å", "energy_meV_per_magnetic_atom": -9.6}, {"order": "spins opposed in half of the Yb–Yb pairs at 4.06 Å and all at 5.98 Å", "energy_meV_per_magnetic_atom": -8.5}, {"order": "spins opposed in half of the Yb–Yb pairs at 4.06 Å and none at 5.98 Å", "energy_meV_per_magnetic_atom": -8.5}, {"order": "parallel spins", "energy_meV_per_magnetic_atom": 0}]}, "ground_state": {"method": "r²SCAN", "program": "dft", "energy_above_hull_meV_per_atom": 0}, "notes_on_the_results": {"notes": ["By their coarse meshes of k-points, the list's energies can be several meV off.", "Learned potentials relaxed some other structures of this formula and put them higher, and DFT didn't calculate them, so one may still be lower.", "The magnetic order is undecided, since the lowest states are too close to rank with confidence. One of them has opposed spins and no net moment, and the values are for another.", "This is the lowest state found from 11 collinear starts. The list's distances and energies, per Yb, are from rougher runs with fewer k-points, on the structure relaxed from parallel spins. With the full k-points, and relaxed only where that promised a gain, the best other state lies 0.1 meV per Yb higher. The gap depends on the order: in r²SCAN and on the same k-points, another state, with opposed spins and no net moment, has a gap that is 0.08 eV wider. The list leaves out further states, from −7.9 up.", "The rougher runs and the final ones disagree by far more than their k-points explain, so they probably reached different fillings of the orbitals. So the differences from parallel spins in the list aren't couplings of the spins, and the order is in doubt."]}}